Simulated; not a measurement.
{"formula": "NiI2", "space_group": "R-3m", "property": "relaxed structure and ground state", "method": {"name": "r²SCAN", "program": "dft", "spin_orbit_shift_from": {"band gap": "r²SCAN+SOC", "formation energy": "r²SCAN+SOC"}, "in_general": "The crystal is relaxed with density functional theory in a plane-wave PAW code, using r²SCAN, a meta-GGA functional, with spin. DFT starts from a learned potential's guess (PET-MAD or PET-OMat) where that lies near the starting structure, and from the starting structure too where the guess goes far. A few collinear magnetic orders are tried wherever a moment survives, and the relaxation keeps the starting symmetry unless such an order lowers it. All this is at 0 K, for perfectly ordered crystals, without zero-point energy, spin–orbit coupling, a Hubbard U or long-range dispersion forces."}, "caution": "Some of these results are doubtful; see the notes after them.", "structure": {"cell": {"a": 3.958, "c": 20.625}, "sites": [["Ni", "3a", 0, 0, 0], ["I", "6c", 0, 0, 0.2591]], "relaxed_in": "r²SCAN", "starting_structure": "a calculated one from the Materials Project", "before_relaxation": {"space_group": "R-3m", "cell": {"a": 3.955, "c": 21.024}, "sites": [["Ni", "3a", 0, 0, 0], ["I", "6c", 0, 0, 0.2605]]}}, "values": {"volume_Å3_per_atom": 31.09, "density_g_per_cm3": 5.56, "formation_energy_eV_per_atom": -0.345, "cohesive_energy_eV_per_atom": 2.73, "band_gap_eV": 1.19, "least_direct_gap_eV": 1.38, "formation_energy_with_spin_orbit_eV_per_atom": -0.33, "band_gap_with_spin_orbit_eV": 0.88, "magnetic_order": "antiferromagnetic", "net_spin_moment_μB_per_formula_unit": 0.0, "largest_atomic_spin_moment_μB": 1.42}, "notes_on_the_results": {"notes": ["Relaxed NiI₂: space group R-3m, 3 atoms in the primitive cell, 31.09 Å³ per atom, 5.56 g/cm³", "Neighbours: Ni has 6 I at 2.75 Å [NiI₆ octahedron]. I has 3 Ni at 2.75 Å. The shortest Ni–Ni distance is 3.96 Å.", "The strongest bonds, judged by their lengths, form layers, and the shortest contact between those is I–I at 4.44 Å.", "Formation energy: −0.345 eV per atom, from ferromagnetic fcc Ni (space group Fm-3m) and solid I₂ (space group Cmce).", "Magnetism: antiferromagnetic, with no net moment. Spins are parallel out to 6.86 Å, and opposed in all of the Ni–Ni pairs at 7.24 Å and in none at 7.92 Å. The spins form alternating (001) layers, 6.9 Å apart. The moments within atomic spheres, whose radii are about 0.4 of each atom's shortest bond and so grow with it, are Ni ±1.42, I ±0.19 μB.", "This is the lowest state found from six collinear starts. On the structure relaxed from parallel spins, rougher runs with fewer k-points give the states these energies in meV per Ni, by the share of Ni–Ni pairs that are opposed: this order (none at 3.96 Å, none at 6.86 Å and all at 7.32 Å), −4.6; parallel, 0; 2/3 at 3.96 Å, 1/3 at 6.86 Å and 1/3 at 7.32 Å, +9.3; 2/3 at 3.96 Å, 2/3 at 6.86 Å and 1/3 at 7.32 Å, +24. With each relaxed and with the full k-points, this state lies 5.2 meV per Ni below parallel spins. The list leaves out further states, from +28 up.", "By our own fit to the orders' energies, the couplings compete. So a non-collinear order, which this search leaves out, is likely to be lower.", "Band gap (r²SCAN): 1.19 eV, indirect. The least direct gap is 1.38 eV. That is in the zone of the magnetic cell, which is twice as large as the crystal's primitive cell and folds its bands.", "Band gap in r²SCAN, with spin–orbit coupling: 0.88 eV, against 1.19 eV without it.", "Spin moments in μB with the coupling (and without it, on the same k-mesh), started from the ground state's own along c: Ni 1.41 (1.42), I 0.18 (0.19). Orbital moments aren't counted.", "In r²SCAN the coupling raises the formation energy by 0.015 eV per atom, to −0.330."]}, "run_times": {"this_calculation": ["r²SCAN single point, 10 runs: from 4 s (3 atoms, 64 k-points, spin-polarised, light settings) to 52 s (6 atoms, 64 k-points, spin-polarised, light settings) on 4 vCPUs, summing to 2.1 min.", "r²SCAN relaxation, 3 runs (3 atoms, spin-polarised): from 28 s (500 k-points, 2 steps) to 45 s (100 k-points, 12 steps) on 4 vCPUs (Intel Xeon), summing to 1.8 min.", "r²SCAN relaxation (6 atoms, 256 k-points, spin-polarised, 8 steps): 79 s on 16 vCPUs (Intel Xeon).", "r²SCAN single point with band energies, 2 runs (6 atoms, 256 k-points, spin-polarised): 19 s (bands at 31 k-points) and 22 s (bands at 52 k-points) on 4 vCPUs (AMD EPYC).", "r²SCAN+SOC single point with band energies (6 atoms, 49 k-points, bands at 11 k-points): 44 s on 4 vCPUs (AMD EPYC).", "r²SCAN+SOC single point with band energies (6 atoms, 49 k-points, with a search for the band edges over many further k-points): 68 s on 16 vCPUs (AMD EPYC).", "Together these used 60 vCPU-minutes."]}}